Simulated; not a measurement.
{"property": "capture of carriers at a defect's level", "host": "α-Al₂O₃", "formula": "Al2O3", "space_group": "R-3c", "defect": "C on a site of Al next to N on a site of O", "symbol": "C_Al–N_O", "level": "(-2/-3)", "method": "Every value is calculated by DFT, and not measured, in our plane-wave PAW DFT code. Each is under its method's name: the screened hybrid HSE06; DD-r²SCAN, which is r²SCAN with a share of 1/ε∞ = 0.322 of unscreened exact exchange; the middle-range hybrid HISS; or plain r²SCAN, whose gap is too narrow. The cell has 190 sites, on r²SCAN's lattice, with one mean-value k-point and smooth cutoffs centred on 510 eV (HSE06 and HISS) and 540 eV (DD-r²SCAN and r²SCAN). Each charge's start came from a search of many sites, shapes and spins in r²SCAN and HSE06, on an earlier build. HSE06 relaxed those starts. To find two states that a downhill path joins, one charge's structure is then given the other charge and relaxed. Each method relaxed both states at those spins, and followed each along the line through the minima, with closed shells kept unpolarised. Lower electronic states were searched for at both minima's structures, and not at the other points. The points take a looser SCF tolerance than the default, which moved a test's energy by under 0.2 meV. Where the carrier leaves its orbital on the defect, the difference of the two curves is extended as a straight line. Levels have Kumagai and Oba's correction (Phys. Rev. B 89, 195205), and count from that method's own band edges. The ions beyond the cell are added, as a second vibration that a point charge displaces, to the relaxation energies, Huang–Rhys factors, light, barriers and cross-sections. Cross-sections follow Alkauskas, Yan and Van de Walle (Phys. Rev. B 90, 075202), on each method's anharmonic curves. All take HSE06's electron–phonon coupling with the bands within 26 meV of the edge, uncorrected for the cell's charge, and a point charge's Sommerfeld factor at HSE06's harmonic mean mass. That analysis is by our own code. There is no spin–orbit coupling, dispersion term, vibrational entropy or narrowing of the gap by vibrations.", "lab_check": {"result": "This kind missed most of the marks that were set before it was compared with measurements. Only its levels passed. The figures are HSE06's, mostly for Si, Ge and GaN, and no gate oxide or silicon nitride was checked.", "levels": "Passed in HSE06 and DD-r²SCAN, and missed in the other two. 55 of 57 were found, and missed by 0.13 eV on average (10% of the gap), and by up to 0.67. DD-r²SCAN's missed by 0.13, HISS's by 0.18 and r²SCAN's by 0.28. Differences within a host missed by 0.14 eV, which is 90% of their mean size, though those over 0.2 eV had the right sign in 93% of pairs. The only three in oxides (Ga₂O₃ and ZnO) were all about 0.4 eV too shallow (34 to 71% of their depth). HSE06's gaps of GaN and AlN are 8% too narrow, and the other hybrids' 5 to 16% too wide. Oxides' gaps may be further off.", "relaxation_energies": "Missed. 20 were too large by 0.17 eV on average (53% of the measured mean), as an offset and not a factor, and the other hybrids' were larger still. In GaN about 0.07 eV of that comes from how the measured ones are defined. Changes within a host were good to 28%, and those over 0.1 eV had the right sign in 96% of pairs. Ten phonon energies were 37% too low, largely as they leave out the ions beyond the cell.", "light": "Missed. All 16 energies were too low, by 0.45 eV on average (17%; DD-r²SCAN's missed by 12% and HISS's by 11%) and by up to 1.3 in ZnO, though changes over 0.2 eV within a host all had the right sign. Ten widths in GaN were within 11% on average, but their order was unreliable.", "cross_sections": "Missed badly. 30 of 44 got a value. The 16 that release under three times their relaxation energy were off by a median factor of 10, and by up to 10⁵. The other 14 were off by a median factor of about 6,000, and by up to 10¹⁰ or more, nearly all too low, as were all 7 at attractive centres.", "barriers": "Missed. The cross-sections' own had a value for only 11, which missed by 0.02 eV on average, or as much as their size. Of the 16 classical barriers on the curves, 8 were under 0.1 eV, and the rest were 0.12 to 2.3 eV. So a high barrier or a small cross-section here doesn't show that the real capture is slow."}, "known_error": "A random sample, of 69 levels of 25 defects, was repeated in HSE06 in a cell about twice as large, at one k-point. In gaps over 2 eV the levels moved by 0.3% of the gap on average, the relaxation energies by 1.5% of their mean and the barriers by 5% of theirs. In narrower gaps those were 1.3%, 7% and 27%, the last mostly in a few cases. Cross-sections typically moved under twofold, but at worst by over 10⁵ (in Ge). By the later, fuller set of those repeats, about one in nine distances between the minima, and one in seven Huang–Rhys factors, moved by 10% or more. Searching 26 crossings in all coordinates changed their barriers by about 20% of their mean, and lowered 5 by over 0.1 eV. In a small cell, VASP's HSE06 repeated 172 sums of the two relaxation energies to 0.3% of their mean in the wider gaps, and to 0.5% in the narrower. In one more it ended in another electronic state, and was 55% higher. A barrier that rests on an extended curve is rough. Searching 61 defects again, with three times the random moves, found a lower state at 7 of their 183 stable charges (4%).", "definitions": "Q is the mass-weighted distance along the straight line from the higher charge's minimum (x = 0) to the lower's (x = 1). A charge's relaxation energy is its energy at the other's structure above its own minimum. Its phonon energy is from the cell's curvature along Q about that minimum, and its Huang–Rhys factor counts the phonons in its relaxation. A barrier on the curves is the least classical energy at which the two states meet, with the carrier at its band's edge. Tunnelling or a crossing off the line can make a real activation energy far lower, and a repulsive centre's field adds to it. Marcus's is (released − λ)²/4λ, for the mean relaxation energy λ, where the two are within twofold. A capture is inverted if it releases more than the final charge's relaxation energy. Light's energies are vertical ones, between the level and that band's edge. They're given where they lie in the gap and both charges keep the carrier on the defect, and don't show that it glows. A width is at half height, for a Gaussian. It takes one vibration along the line for all those in the cell, and so is narrower than they would give wherever soft and stiff ones both take part. A cross-section is for direct capture by many phonons alone, into one final structure, and is the coefficient over √(3kT/m), with the density-of-states mass. It leaves out capture through excited or hydrogen-like states, other vibrations, Auger capture and light, so a real one can be far larger. The carrier is taken to be in its band, though many oxides trap holes by themselves. A host's atom between the sites, with an empty site beside it, has sometimes just swung aside by about 1 Å, with its bonds whole. A small v is a vacancy.", "notes_with_values_in_HSE06_unless_they_name_another_method": ["Some of these results are doubtful; see the notes after them."], "band_gap_eV": {"HSE06": 8.11, "DD-r²SCAN": 10.15, "HISS": 9.45, "r²SCAN": 7.15}, "level_above_valence_band_eV": {"HSE06": 7.41, "DD-r²SCAN": 8.31, "HISS": 7.97, "r²SCAN": 6.65}, "distance_between_the_minima_u½Å": {"HSE06": 7.24, "DD-r²SCAN": 7.3, "HISS": 7.27, "r²SCAN": 7.2}, "longest_move_of_an_atom_Å": {"HSE06": 1.23, "DD-r²SCAN": 1.24, "HISS": 1.24, "r²SCAN": 1.22}, "part_of_each_relaxation_energy_from_ions_beyond_the_cell_eV": 0.39, "states": [{"charge": -2, "net_spin_μB": 0, "structure_in_HSE06": "One C lies 0.67 Å from a 6-fold site of Al, with 1 N at 1.21 Å, 6 O at 2.26 to 2.90 Å and 4 Al at 2.47 to 2.89 Å. One N lies on a 4-fold site of O, with 1 C at 1.21 Å and 3 Al at 1.92 to 2.11 Å. Those two atoms are 1.21 Å apart.", "relaxation_energy_eV": {"HSE06": 2.15, "DD-r²SCAN": 2.19, "HISS": 2.24, "r²SCAN": 2.09}, "phonon_energy_meV": {"HSE06": 44, "DD-r²SCAN": 44, "HISS": 44, "r²SCAN": 44}, "Huang_Rhys_factor": {"HSE06": 44.0, "DD-r²SCAN": 44.0, "HISS": 45.0, "r²SCAN": 42.0}}, {"charge": -3, "net_spin_μB": 1, "structure_in_HSE06": "One Al lies between the sites, with 4 O at 1.69 to 1.98 Å and 1 C at 1.93 Å. One C lies 0.76 Å from a 6-fold site of Al, with 1 N at 1.26 Å, 2 Al at 1.93 to 2.37 Å and 4 O at 2.42 to 2.44 Å. One N lies on a 4-fold site of O, with 1 C at 1.26 Å and 3 Al at 1.87 to 2.04 Å. A 6-fold site of Al is empty, 1.36 Å from the Al, 2.85 Å from the C and 3.62 Å from the N.", "relaxation_is_a_rough_one_from_an_extended_curve_in": "r²SCAN", "relaxation_energy_eV": {"HSE06": 2.0, "DD-r²SCAN": 2.19, "HISS": 2.17, "r²SCAN": 1.98}, "phonon_energy_meV": {"HSE06": 44, "DD-r²SCAN": 46, "HISS": 45, "r²SCAN": 44}, "Huang_Rhys_factor": {"HSE06": 40.0, "DD-r²SCAN": 43.0, "HISS": 43.0, "r²SCAN": 40.0}}], "electron_capture": {"reaction": "C_Al–N_O(-2) + e⁻ → C_Al–N_O(-3)", "centre": "repulsive", "energy_released_eV": {"HSE06": 0.7, "DD-r²SCAN": 1.84, "HISS": 1.48, "r²SCAN": 0.5}, "barrier_on_the_curves_eV": {"DD-r²SCAN": 0.05}, "Marcus's_barrier_eV": {"HSE06": 0.23, "DD-r²SCAN": 0.01, "HISS": 0.06, "r²SCAN": 0.29}, "absorbed_light_that_frees_the_carrier_eV": {"HSE06": 2.85, "DD-r²SCAN": 4.02, "HISS": 3.72, "r²SCAN": 2.59}, "direct_multiphonon_cross_section_at_300_K_cm²": {"HSE06": "under 1e-24", "DD-r²SCAN": 5.9e-19, "HISS": 6.3e-21, "r²SCAN": "under 1e-24"}, "in_HSE06": {"coupling_eV_per_u½Å": 0.0098, "coupling_taken_at": "C_Al–N_O(-3)", "Sommerfeld_factor_at_300_K": 0.00023}}, "hole_capture": {"reaction": "C_Al–N_O(-3) + h⁺ → C_Al–N_O(-2)", "centre": "attractive", "energy_released_eV": {"HSE06": 7.41, "DD-r²SCAN": 8.31, "HISS": 7.97, "r²SCAN": 6.65}, "barrier_on_the_curves_eV": {"HSE06": "over 2.5", "DD-r²SCAN": "over 2.5", "HISS": "over 2.5", "r²SCAN": "over 2.5"}, "Marcus's_barrier_eV": {"HSE06": "over 2.5", "DD-r²SCAN": "over 2.5", "HISS": "over 2.5", "r²SCAN": "over 2.5"}, "emitted_light_eV": {"HSE06": 5.27, "DD-r²SCAN": 6.13, "HISS": 5.73, "r²SCAN": 4.56}, "its_width_at_0_K_eV": {"HSE06": 0.52, "DD-r²SCAN": 0.52, "HISS": 0.52, "r²SCAN": 0.51}, "doubts_on_the_cross_section": "In HSE06 the capture releases over three times its relaxation energy, where one vibration gives far too little, and other routes usually take over. An attractive centre often captures much faster through its hydrogen-like states.", "direct_multiphonon_cross_section_at_300_K_cm²": {"HSE06": "under 1e-24", "DD-r²SCAN": "under 1e-24", "HISS": "under 1e-24", "r²SCAN": "under 1e-24"}, "in_HSE06": {"coupling_eV_per_u½Å": 0.018, "coupling_taken_at": "C_Al–N_O(-2)", "Sommerfeld_factor_at_300_K": 46.0}}, "agreement_between_methods": {"the_level_lies": {"in the gap's upper half": "HSE06, DD-r²SCAN, HISS and r²SCAN"}, "the_lower_barrier_on_the_curves_is": {"the electron's": "HSE06, DD-r²SCAN, HISS and r²SCAN"}, "the_electron's_capture_is": {"not inverted": "HSE06, DD-r²SCAN, HISS and r²SCAN"}, "the_hole's_capture_is": {"inverted": "HSE06, DD-r²SCAN, HISS and r²SCAN"}, "range_of_λ_among_the_hybrids_as_percent_of_its_mean": 6}, "atoms_in_HSE06": {"orbital_that_takes_the_carrier": "By Löwdin's projections at x = 0.5 and one k-point, which can make like atoms differ, it has 62% on C1 (mostly p) and 12% on N1 (mostly p), and 0% on the half of the atoms that is furthest from the defect.", "bonds_and_near_distances_that_change_most_Å_from_-2_to_-3": ["Al4–O5 3.208 → 1.914", "O8–Al4 1.947 → 3.236", "O7–Al4 2.128 → 3.115", "Al4–C1 2.817 → 1.935", "O6–Al4 2.002 → 2.726", "Al5–O5 1.837 → 2.028"], "columns": "atom | place at x = 0, in Å from the defect's middle | move to x = 1, in Å | moments at x = 0 and 1, in μB | Bader charges likewise", "nearest_atoms": ["C1 | 0.25 -0.49 -0.26 | -0.15 0.05 -0.03 | 0.00 0.54 | 1.05 0.30", "N1 | -0.25 0.49 0.26 | -0.06 0.12 0.03 | 0.00 0.14 | -2.05 -2.04", "Al1 | -1.96 0.37 1.12 | -0.01 0.00 0.00 | 0.00 0.04 | 2.58 2.57", "Al2 | 0.53 1.81 1.56 | -0.03 0.00 -0.02 | 0.00 0.02 | 2.58 2.58", "Al3 | 0.59 1.77 -1.20 | -0.01 -0.06 0.02 | 0.00 0.02 | 2.58 2.58", "O1 | -0.56 -2.53 0.28 | 0.11 -0.16 0.16 | 0.00 0.02 | -1.66 -1.71", "O2 | 2.42 -1.10 0.28 | -0.06 -0.04 0.01 | 0.00 0.03 | -1.67 -1.69", "O3 | -1.06 -1.00 -2.13 | 0.04 0.03 -0.22 | 0.00 0.01 | -1.68 -1.70", "O4 | 1.30 0.45 -2.15 | -0.01 -0.01 -0.07 | 0.00 0.04 | -1.69 -1.70", "O5 | 1.31 -2.31 -2.11 | -0.15 -0.01 0.10 | 0.00 0.00 | -1.71 -1.73", "Al4 | -1.74 -2.29 -1.11 | 1.21 0.23 -0.02 | 0.00 0.05 | 2.59 2.57", "O6 | -2.62 -1.08 0.23 | 0.00 0.01 0.10 | 0.00 0.01 | -1.73 -1.71", "Al5 | 0.53 -0.97 -3.09 | 0.00 0.09 -0.21 | 0.00 0.00 | 2.59 2.59", "O7 | -2.68 -3.66 0.23 | -0.02 -0.07 0.15 | 0.00 0.00 | -1.72 -1.71", "O8 | -3.50 -2.23 -1.95 | -0.14 0.04 -0.07 | 0.00 0.00 | -1.72 -1.70"]}, "curves_in_HSE06": {"columns": "x | Q in u½Å | the cell's energy in eV above its own minimum, of C_Al–N_O(-2) | of C_Al–N_O(-3). Brackets mark a point that the curve leaves out, as one charge's electrons are changing their state there or before it, and a dash one that wasn't obtained.", "points": ["-0.37 | -2.65 | 2.659 | –", "-0.29 | -2.09 | 1.448 | –", "-0.20 | -1.48 | 0.639 | (2.518)", "-0.12 | -0.90 | 0.210 | (2.035)", "0.00 | 0.00 | 0.000 | 1.601", "0.10 | 0.72 | 0.098 | 1.406", "0.20 | 1.45 | 0.337 | 1.311", "0.30 | 2.17 | 0.642 | 1.253", "0.40 | 2.90 | 0.948 | 1.177", "0.50 | 3.62 | 1.203 | 1.047", "0.60 | 4.34 | 1.379 | 0.848", "0.70 | 5.07 | 1.476 | 0.593", "0.80 | 5.79 | 1.525 | 0.322", "0.90 | 6.52 | 1.589 | 0.097", "1.00 | 7.24 | 1.752 | 0.000", "1.13 | 8.15 | 2.266 | 0.223", "1.20 | 8.69 | 2.836 | 0.637", "1.28 | 9.29 | 3.804 | 1.444", "1.36 | 9.84 | 5.152 | 2.653"]}, "host_crystal": {"primitive_cell_Å": ["-4.7596 0.0000 0.0000", "2.3798 -4.1219 0.0000", "-2.3798 1.3740 4.3321"], "supercell_matrix": [[-2, -3, -1], [0, 2, -1], [3, 0, -1]], "nearest_image_Å": 12.7, "means_over_directions_in_r²SCAN": {"optical_permittivity": 3.1, "static_permittivity": 10.1, "mean_longitudinal_optical_phonon_meV": 108}, "masses_of_one_band_and_valley_in_HSE06": {"electron": {"density_of_states": 0.38, "harmonic_mean": 0.38}, "hole": {"density_of_states": 2.1, "harmonic_mean": 0.9}}}, "notes_on_the_results": {"notes_with_values_in_HSE06_unless_they_name_another_method": ["This C_Al–N_O(-3) lies 0.20 eV above the lowest that was found at that charge, and so is metastable. The level between the two charges' lowest states is at 7.21 eV from the valence band's edge.", "The search for starts, in HSE06 or r²SCAN, met a state a little under its own lowest C_Al–N_O(-3), at this charge or another, in which the host had rearranged further or another defect had formed. That state wasn't taken as a start.", "In HSE06, DD-r²SCAN, HISS and r²SCAN an atom moves by over 0.6 Å, so one straight vibration describes the change only roughly."]}, "run_times": ["HSE06 relaxation and search for lower electronic states in our DFT code, 4 runs (190 atoms): 20 to 52 s each on one H100.", "HSE06 in our DFT code: both charges' relaxations, the points of both curves, and the searches for lower electronic states (190 atoms): 210 s on one H100.", "HSE06 relaxation of the perfect supercell, and band edges in the primitive cell, in our DFT code (190 atoms): 22 s on one H200.", "HSE06 electron–phonon couplings with the band edges in our DFT code (190 atoms): 127 s on one H100.", "DD-r²SCAN in our DFT code: both charges' relaxations, the points of both curves, and the searches for lower electronic states (190 atoms): 318 s on one H100.", "DD-r²SCAN relaxation of the perfect supercell, and band edges in the primitive cell, in our DFT code (190 atoms): 14 s on one H200.", "HISS in our DFT code: both charges' relaxations, the points of both curves, and the searches for lower electronic states (190 atoms): 285 s on one H100.", "HISS relaxation of the perfect supercell, and band edges in the primitive cell, in our DFT code (190 atoms): 28 s on one H200.", "r²SCAN in our DFT code: both charges' relaxations, the points of both curves, and the searches for lower electronic states (190 atoms): 1,376 s on 32 vCPUs (AMD EPYC 9755).", "r²SCAN relaxation of the perfect supercell, and band edges in the primitive cell, in our DFT code (190 atoms): 12 s on 32 vCPUs (AMD EPYC)."]}